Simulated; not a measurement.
{"material": "amorphous HfO₂", "defect": "Se in place of O", "method": "These results are calculated by density functional theory, in the hybrid HSE06 unless a key names another functional. The film is modelled by 6 periodic cells, with no surface, which were chosen from 12 for a low energy and a wide gap. First the learned potential PET-MAD-S 1.6 quenched them from the melt at about 70 K/ps, with springs to keep hot anions from pairing. r²SCAN then aged each by keeping whichever of over 100 local disturbances lowered it, and r²SCAN+rVV10 relaxed it to zero stress. Plain r²SCAN then relaxed its atoms once more. Each site is a random O atom of a cell. The film only relaxes about the defect, and isn't melted or annealed with it, so an impurity that was there during growth may be bonded otherwise. Our plane-wave PAW DFT code relaxed each charge at fixed volume and spin, first in r²SCAN (500 eV) from distorted starts and from the neighbouring charges' structures, and then in HSE06 (450 eV) from the best of those, at Γ. Spin–orbit coupling and zero-point motion are left out. Charged cells have Kumagai and Oba's correction, and vertical levels that of Gake et al., both in our own code, with the film's dielectric constants from perturbation theory in r²SCAN, at Γ in one to three of its cells.", "known_error": "In our tests, mostly on vacancies, H and main-group guests in oxides and nitrides, a site's thermodynamic level in HSE06 moved by 0.05 eV in VASP at the same structures (root mean square), by 0.2 in a cell four times as large, and by 0.2 with 60% more starts, which moved a mean of six sites by 0.1. Most hardly moved, and a few by 1 eV or more. Those starts moved HSE06's vertical levels by 0.4 eV, and formation energies in both HSE06 and r²SCAN by 0.2, apart from two sites in Si₃N₄. Where we compared them, HSE06's gaps of such cells lay from about 1.5 eV under measured ones (SiO₂ and AlN) to about 1 over (Nb₂O₅), so whether a level near an edge is in a real film's gap isn't settled.", "check_against_measurements": "In HSE06, eleven vertical levels in amorphous oxides were 0.9 eV from measured absorption, photoemission and detrapping energies (root mean square), which misses our bar of 0.6, though an absorption also has the attraction that these leave out. The error in a change was 1.2 eV, against 2.1 for predicting none. HSE06's thermodynamic levels in two silicate glasses failed against redox potentials in melts: under 80% of pairs were in order, and changes were worse than predicting none. A melt compensates each charge and these cells don't, and the errors follow the defect's charge, by about 1 eV for each unit.", "definitions": "A level is the Fermi level at which two relaxed charges are equal in energy, whatever barrier lies between them. A vertical level keeps the atoms of its first charge, and has no attraction between electron and hole. Each method's edges are its own highest filled and lowest empty levels of the same cell with nothing added. They can be tail states, and they and the film's own traps can lie on the miscoordinated atoms that a fast quench leaves. U is the level at which a charge gains an electron less that at which it loses one. It is given only at sites where every carrier is on or beside the defect, so its mean needn't be the difference of the mean levels. A carrier counts as spread if under about half of it lies in a sphere of 15 atoms' volume. So small a cell can't hold a shallow, hydrogen-like state. A state with no unpaired electron is spin-restricted. Each method has its own state of each charge, which is the lowest that it found, except that one with a spread carrier has to be 0.7 eV lower to count, and one with a carrier trapped elsewhere 0.5 eV. Charges that weren't tried can be lower, as the film itself can trap further carriers. A bond is any contact within 0.45 Å of the covalent radii's sum that no third atom bridges at over 80°. Formation energies have the Fermi level at the method's own valence edge, and exchange atoms with trigonal Se and O₂ molecules. They leave out what the glass itself gained, where undoing the defect shows a gain. An atom's spin or share is that in its Voronoi cell.", "charges_tried": ["+2", "+1", "0", "−1"], "site": "6 of 6", "place_angstrom": [0.15, 2.76, 2.81], "bonds_of_the_O_that_was_there_in_r2scan": "Hf at 1.98, Hf at 2.04, Hf at 2.22 Å", "the_host_cells_atoms_by_number_of_bonds_in_r2scan": {"Hf": {"5": 1, "6": 12, "7": 19, "8": 4}, "O": {"2": 3, "3": 42, "4": 25, "5": 2}}, "structure_before_relaxing_made_from_the_r2scan_host": {"lattice_angstrom": [[11.318, 0.218, -0.187], [0.216, 10.967, -0.018], [-0.187, -0.018, 10.689]], "positions_angstrom": {"Hf1": [10.1, 7.27, 6.88], "Hf2": [10.08, 7.34, -0.16], "Hf3": [4.22, 4.71, 1.27], "Hf4": [3.18, 8.56, 7.41], "Hf5": [4.3, 5.72, 5.97], "Hf6": [0.74, 1.91, 9.26], "Hf7": [3.31, 7.65, 10.53], "Hf8": [9.92, 6.94, 3.65], "Hf9": [4.31, 1.42, 3.61], "Hf10": [8.03, 4.73, 6.18], "Hf11": [7.99, 10.23, 10.1], "Hf12": [1.18, 5.61, 9.34], "Hf13": [7.8, 1.91, 4.42], "Hf14": [5.63, 3.45, 8.88], "Hf15": [8.94, 9.8, 5.06], "Hf16": [10.22, 3.78, 3.94], "Hf17": [-0.33, 9.79, 8.67], "Hf18": [8.78, 4.35, 9.51], "Hf19": [6.71, 10.39, 2.45], "Hf20": [6.57, 7.14, 8.35], "Hf21": [2.04, 3.28, 3.38], "Hf22": [1.45, 6.5, 2.17], "Hf23": [1.15, 5.49, 5.66], "Hf24": [7.9, 4.55, 2.11], "Hf25": [3.75, 8.6, 3.21], "Hf26": [6.62, 7.55, 4.53], "Hf27": [10.22, 2.08, 1.03], "Hf28": [1.9, 0.21, 1.03], "Hf29": [3.78, 1.9, 6.77], "Hf30": [4.54, -0.04, 9.56], "Hf31": [0.54, 1.5, 5.99], "Hf32": [6.94, 7.34, 1.05], "Hf33": [6.18, 10.42, 6.59], "Hf34": [1.08, 9.06, 5.13], "Hf35": [10.05, 9.96, 1.89], "Hf36": [8.76, 1.84, 7.6], "O37": [9.69, 5.17, 2.56], "O38": [3.11, 9.21, 5.15], "O39": [9.78, 5.43, 5.28], "O40": [1.72, 8.12, 3.36], "O41": [7.88, 0.41, 6.14], "O42": [3.01, 9.28, 1.21], "O43": [3.91, 9.16, 9.28], "O44": [-0.02, 0.03, 1.91], "O45": [1.46, 3.71, 9.03], "O46": [4.67, 6.93, 7.61], "O47": [5.22, 1.12, 5.49], "O48": [6.82, 5.11, 8.75], "O49": [8.09, 9.11, 1.48], "O50": [5.84, 8.35, 2.53], "O51": [0.67, 3.43, 5.29], "O52": [7.43, 2.56, 8.99], "O53": [6.85, 9.63, 4.55], "O54": [2.89, 4.73, 4.82], "O55": [10.83, 1.2, 7.48], "O56": [6.56, 8.44, 6.69], "O57": [8.64, 3.49, 0.59], "O58": [6.64, 10.46, 8.54], "O59": [4.18, 3.32, 2.84], "O60": [8.41, 6.46, 7.53], "O61": [6.31, 1.42, 3.07], "O62": [10.65, 7.96, 8.67], "O63": [4.65, 7.15, 4.48], "O64": [10.56, 7.67, 1.81], "O65": [8.84, 0.55, 0.82], "O66": [4.28, 10.51, 7.26], "O67": [7.81, 4.04, 4.18], "O68": [8.43, 6.07, 0.42], "O69": [6.09, 5.48, 1.71], "O70": [6.28, 10.68, 0.41], "O71": [13.85, 1.58, 2.38], "O72": [8.97, 2.56, 2.78], "O73": [8.68, 7.77, 5.19], "O74": [9.27, 3.87, 7.57], "O75": [4.69, 10.48, 3.01], "O76": [0.48, 5.53, 3.71], "O77": [0.31, 5.68, 7.47], "O78": [3.1, 5.57, 10.33], "O79": [8.67, 10.98, 3.39], "O80": [-0.68, 5.29, -0.74], "O81": [1.95, 1.55, 7.47], "O82": [4.43, 3.86, 7.11], "O83": [10.03, 2.55, 9.59], "O84": [2.17, 4.61, 1.87], "O85": [4.95, 3.51, 10.67], "O86": [4.87, 1.65, 8.45], "O87": [10.4, 9.15, 3.78], "O88": [9.76, 2.22, 5.3], "O89": [2.78, 1.97, 4.98], "O90": [3.51, 6.84, 1.9], "O91": [2.57, 6.8, 6.28], "O92": [0.65, 10.94, 4.84], "O93": [10.21, 9.42, -0.15], "O94": [1.0, 6.91, 0.3], "O95": [5.38, 7.29, 10.3], "O96": [8.98, 0.03, 8.69], "O97": [7.32, 2.83, 6.29], "O98": [11.37, 7.46, 5.24], "O99": [12.01, 2.19, 11.05], "O100": [2.2, 7.41, 8.86], "O101": [10.13, 9.39, 6.61], "O102": [7.8, 8.15, 9.74], "O103": [3.03, 0.9, 10.38], "O104": [7.86, 6.76, 3.06], "O105": [1.33, 9.34, 7.2], "O106": [0.72, -0.22, 9.83], "O107": [6.39, 5.84, 5.77], "Se108": [0.15, 2.76, 2.81]}}, "gap_in_hse06_ev": 5.61, "gap_in_r2scan_ev": 4.49, "levels": [{"charges": "+2/+1", "above_valence_edge_in_hse06_ev": 2.85, "below_conduction_edge_in_hse06_ev": 2.76, "above_valence_edge_in_r2scan_ev": 1.95}, {"charges": "+1/0", "above_valence_edge_in_hse06_ev": 1.93, "below_conduction_edge_in_hse06_ev": 3.68, "above_valence_edge_in_r2scan_ev": 1.21}, {"charges": "0/−1", "above_valence_edge_in_hse06_ev": 4.93, "below_conduction_edge_in_hse06_ev": 0.69, "above_valence_edge_in_r2scan_ev": 4.07, "notes_on_hse06": ["Here the spin changes on the atoms beside the Se, and hardly on the Se itself."]}, {"charges": "+2/0", "above_valence_edge_in_hse06_ev": 2.39, "below_conduction_edge_in_hse06_ev": 3.22, "above_valence_edge_in_r2scan_ev": 1.58}], "vertical_levels": [{"from_charge": "+2", "to_charge": "+1", "above_valence_edge_in_hse06_ev": 4.82, "below_conduction_edge_in_hse06_ev": 0.79}, {"from_charge": "+1", "to_charge": "+2", "above_valence_edge_in_hse06_ev": 0.76, "below_conduction_edge_in_hse06_ev": 4.86}, {"from_charge": "+1", "to_charge": "0", "above_valence_edge_in_hse06_ev": 3.36, "below_conduction_edge_in_hse06_ev": 2.25}, {"from_charge": "0", "to_charge": "+1", "above_valence_edge_in_hse06_ev": 0.8, "below_conduction_edge_in_hse06_ev": 4.81}, {"from_charge": "−1", "to_charge": "0", "above_valence_edge_in_hse06_ev": 3.63, "below_conduction_edge_in_hse06_ev": 1.98}], "u_by_charge_in_hse06_ev": {"+1": -0.92, "0": 2.99}, "states_in_hse06": [{"charge": "+2", "unpaired_electrons": 0, "carriers": "on or beside the defect", "lowest_of_the_charges_tried_at_fermi_levels": "below 2.39 eV", "formation_energy_in_r2scan_ev": 2.42, "correction_included_in_hse06_ev": 0.7, "bonds_of_the_added_Se": "O at 1.81, Hf at 2.71, Hf at 2.78, Hf at 2.79, Hf at 2.83 Å", "new_bonds_between_anions": ["O71–Se108 at 1.81 Å"], "other_minima": [{"uncorrected_energy_over_this_in_hse06_ev": 0.42, "unpaired_electrons": 0}, {"uncorrected_energy_over_this_in_hse06_ev": 1.02, "unpaired_electrons": 2}], "unpaired_electrons_tried_in_either_method": [0, 2], "starts": {"HSE06": 3, "r²SCAN": 16}, "largest_force_ev_per_angstrom": 0.02, "relaxed_positions_of_atoms_that_moved_over_0.15_angstrom": {"Hf4": [3.11, 8.57, 7.6], "Hf5": [4.35, 5.89, 6.06], "Hf6": [0.58, 1.9, 9.18], "Hf15": [9.11, 9.9, 5.09], "Hf16": [10.3, 3.94, 4.01], "Hf18": [8.66, 4.45, 9.38], "Hf21": [2.17, 3.53, 3.63], "Hf27": [9.94, 2.19, 0.8], "Hf28": [1.89, -0.05, 0.8], "Hf29": [3.68, 2.09, 6.78], "O38": [2.83, 9.77, 4.64], "O40": [1.81, 7.77, 3.55], "O42": [3.02, 9.08, 1.22], "O43": [3.8, 9.21, 9.45], "O44": [0.47, -0.82, 2.06], "O45": [1.43, 3.63, 9.18], "O47": [5.02, 1.09, 5.56], "O51": [0.69, 3.53, 5.45], "O54": [2.99, 4.83, 4.94], "O55": [10.75, 1.34, 7.44], "O57": [8.43, 3.56, 0.49], "O59": [4.1, 3.21, 2.94], "O63": [4.64, 7.41, 4.63], "O65": [9.01, 0.5, 0.8], "O66": [4.32, 10.23, 7.26], "O71": [13.41, 1.63, 2.37], "O72": [9.16, 2.66, 2.72], "O75": [4.68, 10.53, 2.81], "O76": [0.59, 5.26, 3.74], "O83": [9.91, 2.68, 9.49], "O85": [4.98, 3.4, 10.77], "O86": [4.69, 1.65, 8.44], "O88": [9.78, 2.37, 5.26], "O91": [2.58, 6.98, 6.28], "O92": [-0.11, 10.7, 5.26], "O99": [11.72, 1.83, 10.98], "O101": [9.94, 9.26, 6.8], "O103": [3.3, 0.81, 10.76], "O106": [0.89, -0.27, 9.62], "Se108": [0.38, 1.57, 3.11]}}, {"charge": "+1", "unpaired_electrons": 1, "carriers": "on or beside the defect", "formation_energy_in_r2scan_ev": 4.36, "correction_included_in_hse06_ev": 0.26, "bonds_of_the_added_Se": "Hf at 2.65, Hf at 2.67, Hf at 2.74, Hf at 2.78 Å", "atoms_with_most_spin": [{"atom": "Se108", "spin": 0.48}, {"atom": "O71", "spin": 0.29, "from_the_added_atom_angstrom": 2.4, "bonds": "Hf at 2.10, Hf at 2.12, Hf at 2.39 Å"}], "unpaired_electrons_tried_in_either_method": [1], "starts": {"HSE06": 1, "r²SCAN": 13}, "largest_force_ev_per_angstrom": 0.018, "relaxed_positions_of_atoms_that_moved_over_0.15_angstrom": {"Hf4": [3.11, 8.55, 7.57], "Hf5": [4.33, 5.87, 6.03], "Hf15": [9.12, 9.9, 5.09], "Hf16": [10.24, 3.9, 4.04], "Hf18": [8.69, 4.43, 9.41], "Hf21": [2.18, 3.48, 3.57], "Hf27": [9.93, 2.19, 0.84], "Hf28": [1.93, 0.07, 0.92], "Hf29": [3.71, 2.05, 6.75], "O38": [2.87, 9.7, 4.7], "O40": [1.79, 7.81, 3.51], "O44": [0.45, -0.82, 2.0], "O45": [1.43, 3.64, 9.17], "O47": [5.07, 1.08, 5.52], "O51": [0.67, 3.51, 5.46], "O57": [8.44, 3.56, 0.5], "O63": [4.64, 7.38, 4.61], "O65": [8.99, 0.51, 0.8], "O66": [4.3, 10.28, 7.26], "O76": [0.56, 5.27, 3.74], "O83": [9.94, 2.67, 9.52], "O88": [9.7, 2.37, 5.33], "O91": [2.58, 6.96, 6.26], "O92": [-0.09, 10.7, 5.27], "O99": [11.74, 1.9, 11.04], "O101": [9.95, 9.27, 6.8], "O106": [0.81, -0.27, 9.71], "Se108": [0.28, 1.65, 3.18]}}, {"charge": "0", "unpaired_electrons": 0, "lowest_of_the_charges_tried_at_fermi_levels": "above 2.39 eV and below 4.93 eV", "formation_energy_in_r2scan_ev": 5.57, "bonds_of_the_added_Se": "Hf at 2.54, Hf at 2.62, Hf at 2.71, Hf at 2.74 Å", "unpaired_electrons_tried_in_either_method": [0], "starts": {"HSE06": 1, "r²SCAN": 10}, "largest_force_ev_per_angstrom": 0.02, "relaxed_positions_of_atoms_that_moved_over_0.15_angstrom": {"Hf15": [9.12, 9.88, 5.08], "Hf21": [2.24, 3.44, 3.51], "Hf27": [9.95, 2.18, 0.89], "Hf31": [0.36, 1.49, 5.96], "Hf35": [10.18, 9.88, 1.86], "O38": [2.97, 9.48, 4.93], "O40": [1.79, 7.91, 3.43], "O42": [3.21, 9.26, 1.18], "O44": [0.46, -0.81, 1.98], "O51": [0.66, 3.5, 5.45], "O57": [8.45, 3.54, 0.55], "O59": [4.25, 3.43, 2.92], "O63": [4.66, 7.29, 4.56], "O65": [9.0, 0.5, 0.82], "O71": [14.17, 1.58, 2.08], "O76": [0.51, 5.38, 3.73], "O81": [1.89, 1.55, 7.33], "O87": [10.37, 9.01, 3.71], "O88": [9.64, 2.37, 5.43], "O89": [2.9, 1.99, 4.87], "O92": [-0.06, 10.68, 5.25], "O99": [11.77, 1.93, 11.07], "O101": [9.94, 9.28, 6.8], "O103": [2.91, 0.9, 10.13], "Se108": [0.26, 1.74, 3.23]}}, {"charge": "−1", "unpaired_electrons": 1, "carriers": "on or beside the defect", "lowest_of_the_charges_tried_at_fermi_levels": "above 4.93 eV", "formation_energy_in_r2scan_ev": 9.65, "correction_included_in_hse06_ev": -0.12, "bonds_of_the_added_Se": "Hf at 2.66, Hf at 2.68, Hf at 2.71, Hf at 2.82, Hf at 3.13 Å", "atoms_with_most_spin": [{"atom": "Hf16", "spin": 0.34, "from_the_added_atom_angstrom": 2.7, "bonds": "O at 2.03, O at 2.10, O at 2.12, O at 2.16, O at 2.18, O at 2.41, Se at 2.68 Å"}, {"atom": "Hf21", "spin": 0.22, "from_the_added_atom_angstrom": 2.7, "bonds": "O at 2.03, O at 2.09, O at 2.18, O at 2.21, O at 2.27, O at 2.37, Se at 2.71 Å"}], "other_minima": [{"uncorrected_energy_over_this_in_hse06_ev": -0.2, "unpaired_electrons": 1, "carriers": "some trapped elsewhere in the film"}], "unpaired_electrons_tried_in_either_method": [1], "starts": {"HSE06": 2, "r²SCAN": 9}, "largest_force_ev_per_angstrom": 0.029, "relaxed_positions_of_atoms_that_moved_over_0.15_angstrom": {"Hf15": [9.15, 9.87, 5.13], "Hf16": [10.39, 3.82, 3.9], "Hf17": [-0.41, 9.67, 8.75], "Hf27": [9.96, 2.19, 0.92], "Hf31": [0.31, 1.47, 5.98], "Hf35": [10.19, 9.88, 1.86], "O38": [3.01, 9.37, 5.1], "O40": [1.8, 7.99, 3.43], "O42": [3.28, 9.29, 1.18], "O44": [0.49, -1.01, 1.73], "O45": [1.43, 3.66, 9.19], "O55": [10.74, 1.39, 7.56], "O57": [8.43, 3.54, 0.57], "O59": [4.28, 3.43, 2.9], "O62": [10.78, 7.8, 8.72], "O65": [9.01, 0.51, 0.83], "O67": [7.53, 4.03, 4.16], "O71": [14.18, 1.65, 2.09], "O72": [8.97, 2.72, 2.78], "O81": [1.85, 1.57, 7.35], "O88": [9.66, 2.44, 5.39], "O89": [2.93, 1.94, 4.88], "O92": [-0.2, 10.59, 5.51], "O99": [11.78, 1.97, 11.11], "O101": [9.81, 9.2, 6.93], "O103": [2.92, 0.87, 10.16], "Se108": [0.24, 1.31, 3.33]}}]}